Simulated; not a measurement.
{"material": "MoSTe on SnS₂", "family": "stacked monolayers of unlike semiconductors", "design": {"first": "SnS2", "second": "MoSTe"}, "what": "The band offsets of one monolayer on another. The barrier for an electron is the second sheet's conduction edge less the first's, and for a hole the first's valence edge less the second's. Where a sheet's two faces are of different elements, the one named last faces the other sheet. A polar sheet's free structure may be given either way up. No sheet's stability was tested. Structures are Cartesian, in Å.", "method": "Each free sheet is relaxed in r²SCAN+rVV10 within its structure type, after a rough relaxation in PBEsol. Its band edges against the vacuum are HSE06's, with r²SCAN's shift by spin–orbit coupling. A slightly strained common cell, relaxed in r²SCAN+rVV10, adds the dipole that joining makes. It stands for a twisted or incommensurate stack, on which the spacing and binding depend. The sheets' mixing of states and screening of each other are left out, as are excitons, and an alloy is one ordered cell. All is in VASP, without spin polarisation.", "check_against_measurements": {"summary": "No barrier for electrons was scored against a measurement in this family. Five between dichalcogenides of Mo, W or Pt were missed by 0.07 eV on average (Baranowski 2017, Li 2021, Catanzaro 2023, Zhao 2024, Zhang 2025). The one that was found for another sheet, from MoS₂ into BN, is converted from two measurements for holes that disagree (Xing 2020, Huberich 2026), and the calculation is 1.3 eV under their mean. The barrier for holes failed its check, mostly through doubtful measurements that it missed by up to 2.8 eV, as from WSe₂ into SnS₂ (Zribi 2019). It was 0.4 to 0.5 eV too small into BN from three dichalcogenides (Ulstrup 2019, Sushko 2020, Magorrian 2022), and 0.4 too large from MoSe₂ into PbI₂ (Xiao 2020). From WS₂ into GaS it is 0.97 eV, against 0.58 for stoichiometric GaS and 0.92 for a sulphur-poor film (Lu 2021). The least change below is a guess from those misses. No binding energy was checked.", "properties": {"barrier for electrons": {"bar": "unchecked", "least_change_taken_as_resolved": "0.6 eV"}}, "failed": {"barrier for holes": "an error in a change of 1.12 eV, against a bar of 0.35 and 1.07 for predicting no change, mostly through three doubtful measurements among nine"}}, "caution": "Some of these results are doubtful; see the notes after them.", "first": {"name": "SnS2", "formula": "SnS2", "structure_type": "octahedra, like CdI₂", "edges_against_the_facing_vacuum_eV": {"r2SCAN": {"valence": -7.094, "conduction": -5.125}, "HSE06": {"valence": -7.396, "conduction": -4.936}, "HSE06_with_spin_orbit_shift": {"valence": -7.391, "conduction": -4.934}}, "edges_in_this_cell's_zone": ["0.28 Å⁻¹ from Γ", "M"], "gap_eV": 2.457, "least_direct_gap_eV": 2.74, "vacuum_rise_from_far_to_facing_side_eV": 0.0, "before_relaxing": {"symbols": ["S", "Sn", "S"], "cell": [[3.4892, 0.0, 0.0], [-1.7446, 3.021736, 0.0], [0.0, 0.0, 16.753491]], "positions": [[-0.0, 2.014491, 7.0], [0.0, 0.0, 8.376745], [1.7446, 1.007245, 9.753491]]}, "relaxed": {"symbols": ["S", "Sn", "S"], "cell": [[3.656027, 0.0, 0.0], [-1.828014, 3.166213, 0.0], [0.0, 0.0, 16.933342]], "positions": [[-0.0, 2.110808, 7.0], [-0.0, 0.0, 8.466671], [1.828014, 1.055404, 9.933342]]}}, "second": {"name": "MoSTe", "formula": "MoTeS", "structure_type": "trigonal prisms, like MoS₂", "edges_against_the_facing_vacuum_eV": {"r2SCAN": {"valence": -4.525, "conduction": -3.407}, "HSE06": {"valence": -4.752, "conduction": -3.243}, "HSE06_with_spin_orbit_shift": {"valence": -4.738, "conduction": -3.248}}, "edges_in_this_cell's_zone": ["0.06 Å⁻¹ from Γ", "K"], "gap_eV": 1.49, "least_direct_gap_eV": 1.747, "vacuum_rise_from_far_to_facing_side_eV": -1.564, "before_relaxing": {"symbols": ["S", "Mo", "Te"], "cell": [[3.1571, 0.0, 0.0], [-1.57855, 2.734129, 0.0], [0.0, 0.0, 17.622371]], "positions": [[-0.0, 1.822753, 7.0], [0.0, 0.0, 8.576602], [-0.0, 1.822753, 10.622371]]}, "relaxed": {"symbols": ["S", "Mo", "Te"], "cell": [[3.353592, 0.0, 0.0], [-1.676796, 2.904296, 0.0], [0.0, 0.0, 17.358721]], "positions": [[-0.0, 1.936197, 7.0], [-0.0, 0.0, 8.468787], [-0.0, 1.936197, 10.358721]]}}, "alignment": "type II or III, which this method doesn't settle. In the free sheets the conduction edge of SnS₂ is 0.20 eV below the valence edge of MoSTe, and with the dipole it is 0.41 eV above", "barriers_from_first_into_second_eV": {"electron": 1.077, "hole": -2.044}, "stack": {"principal_strains": [[0.0202, 0.0202], [-0.0191, -0.0191]], "spacing_A": 3.655, "rigid_binding_meV_per_A2": 15.59, "rise_of_second_sheet_by_the_dipole_eV": -0.608, "before_relaxing": {"symbols": ["S", "Sn", "S", "S", "Sn", "S", "S", "Sn", "S", "S", "Sn", "S", "S", "Sn", "S", "S", "Sn", "S", "S", "Sn", "S", "S", "Mo", "Te", "S", "Mo", "Te", "S", "Mo", "Te", "S", "Mo", "Te", "S", "Mo", "Te", "S", "Mo", "Te", "S", "Mo", "Te", "S", "Mo", "Te", "S", "Mo", "Te"], "cell": [[9.868763, 0.0, 0.0], [4.934382, 8.5466, 0.0], [0.0, 0.0, 23.784063]], "positions": [[9.868763, 5.697734, 7.0], [11.278587, 7.325657, 8.466671], [9.163852, 7.732639, 9.933342], [9.163852, 2.034905, 7.0], [10.573675, 3.662829, 8.466671], [8.45894, 4.06981, 9.933342], [6.344205, 4.476791, 7.0], [7.754028, 6.104714, 8.466671], [5.639293, 6.511696, 9.933342], [5.639293, 0.813963, 7.0], [7.049116, 2.441886, 8.466671], [4.934381, 2.848867, 9.933342], [2.819647, 3.255848, 7.0], [4.22947, 4.883771, 8.466671], [11.983498, 5.290753, 9.933342], [7.049117, 8.13962, 7.0], [3.524558, 1.220943, 8.466671], [1.409823, 1.627925, 9.933342], [13.393322, 6.918677, 7.0], [0.0, 0.0, 8.466671], [7.754028, 0.406982, 9.933342], [5.244382, 4.918111, 16.784063], [3.599588, 5.867733, 15.315276], [5.244382, 4.918111, 13.425342], [8.533969, 4.918111, 16.784063], [6.889176, 5.867733, 15.315276], [8.533969, 4.918111, 13.425342], [11.823557, 4.918111, 16.784063], [10.178763, 5.867733, 15.315276], [11.823557, 4.918111, 13.425342], [3.599587, 2.069245, 16.784063], [1.954794, 3.018867, 15.315276], [3.599587, 2.069245, 13.425342], [6.889175, 2.069245, 16.784063], [5.244382, 3.018867, 15.315276], [6.889175, 2.069245, 13.425342], [10.178763, 2.069245, 16.784063], [8.533969, 3.018867, 15.315276], [10.178763, 2.069245, 13.425342], [6.889176, 7.766978, 16.784063], [0.31, 0.17, 15.315276], [6.889176, 7.766978, 13.425342], [10.178763, 7.766978, 16.784063], [3.599588, 0.17, 15.315276], [10.178763, 7.766978, 13.425342], [13.468351, 7.766978, 16.784063], [6.889175, 0.17, 15.315276], [13.468351, 7.766978, 13.425342]]}, "relaxed": {"symbols": ["S", "Sn", "S", "S", "Sn", "S", "S", "Sn", "S", "S", "Sn", "S", "S", "Sn", "S", "S", "Sn", "S", "S", "Sn", "S", "S", "Mo", "Te", "S", "Mo", "Te", "S", "Mo", "Te", "S", "Mo", "Te", "S", "Mo", "Te", "S", "Mo", "Te", "S", "Mo", "Te", "S", "Mo", "Te", "S", "Mo", "Te"], "cell": [[9.868763, 0.0, 0.0], [4.934382, 8.5466, 0.0], [0.0, 0.0, 23.957163]], "positions": [[9.86705, 5.697901, 7.00329], [11.27919, 7.325663, 8.440328], [9.158073, 7.731072, 9.891259], [9.165739, 2.032111, 7.001603], [10.572216, 3.661832, 8.439752], [8.459164, 4.062704, 9.88922], [6.34498, 4.477173, 7.002199], [7.75361, 6.106726, 8.440597], [5.63794, 6.513381, 9.895414], [5.636913, 0.814186, 7.003012], [7.048353, 2.44078, 8.442011], [4.936393, 2.850445, 9.897155], [2.820814, 3.256868, 7.002411], [4.23175, 4.883997, 8.440631], [11.984163, 5.295654, 9.884011], [7.04677, 8.139054, 7.0], [3.523212, 1.221801, 8.441157], [1.415273, 1.626426, 9.892755], [13.394673, 6.921136, 7.00113], [0.000193, -0.000659, 8.44068], [7.751788, 0.40909, 9.89451], [5.245068, 4.916575, 16.953784], [3.600951, 5.86657, 15.469857], [5.242963, 4.9162, 13.543186], [8.532538, 4.91832, 16.955783], [6.887792, 5.869426, 15.467388], [8.535098, 4.924992, 13.552334], [11.824766, 4.916693, 16.957163], [10.179223, 5.869008, 15.474197], [11.821457, 4.914505, 13.558411], [3.600606, 2.068063, 16.953835], [1.953716, 3.016101, 15.470987], [3.596672, 2.067279, 13.543411], [6.888555, 2.069224, 16.953171], [5.24388, 3.017979, 15.46485], [6.889582, 2.071372, 13.540993], [10.177475, 2.068079, 16.954741], [8.532082, 3.020399, 15.46851], [10.17356, 2.072436, 13.547902], [6.889389, 7.767194, 16.953616], [0.310163, 0.169831, 15.466317], [6.890836, 7.768816, 13.54255], [10.179918, 7.768501, 16.955224], [3.600418, 0.169835, 15.466689], [10.185669, 7.766317, 13.549661], [13.469341, 7.766733, 16.954167], [6.891899, 0.170995, 15.467044], [13.470456, 7.763031, 13.54506]]}}, "notes_on_the_results": {"warnings": ["Whatever its alignment is said to be, the junction has next to no gap, by HSE06's or r²SCAN's edges or at the k-points of the strained stack. Electrons can then cross between the sheets, which the stack's coarse k-mesh counts badly, so the dipole, the barriers and the type of alignment are unreliable."]}, "run_times": ["r²SCAN+rVV10 relaxation of a free sheet in VASP, on 9×9 k-points (3 atoms): 256 s on 16 vCPUs (AMD EPYC).", "r²SCAN and HSE06 bands of a free sheet in VASP, on 18×18 k-points, 2 runs (3 atoms): 174 to 262 s each on 16 vCPUs (Intel Xeon).", "r²SCAN bands of a free sheet with spin–orbit coupling in VASP, on 36×36 k-points, 2 runs (3 atoms): 240 to 470 s each on 16 vCPUs (Intel Xeon).", "r²SCAN+rVV10 relaxation of a free sheet in VASP, on 10×10 k-points (3 atoms): 472 s on 16 vCPUs (Intel Xeon).", "r²SCAN+rVV10 search for the stack's spacing in VASP, on 3×3 k-points (48 atoms): 3,207 s on 16 vCPUs (AMD EPYC).", "r²SCAN+rVV10 relaxation of the stack in VASP, on 3×3 k-points (48 atoms): 3,930 s on 16 vCPUs (AMD EPYC).", "r²SCAN+rVV10 energy and dipole of the stack in VASP, on 3×3 k-points (48 atoms): 1,190 s on 16 vCPUs (Intel Xeon).", "r²SCAN+rVV10 energy and dipole of the stack's lower sheet in VASP, on 3×3 k-points (21 atoms): 315 s on 16 vCPUs (Intel Xeon).", "r²SCAN+rVV10 energy and dipole of the stack's upper sheet in VASP, on 3×3 k-points (27 atoms): 1,118 s on 16 vCPUs (AMD EPYC)."]}